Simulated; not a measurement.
{"defect": "interstitial H", "place": "3.7 Å into the GaN from interface 1, the Ga face, (0001), of GaN under Si₃N₄", "stack": "Si₃N₄ on the polar faces of GaN", "series": ["interstitial H in a stack of Si₃N₄ on the polar faces of GaN, by its depth at interface 1, the Ga face, (0001), of GaN under Si₃N₄"], "model": "The clean cell has 292 atoms and is 11.5 × 11.5 Å in the plane. It repeats 12 Å of GaN and 11 Å of amorphous Si₃N₄, with no vacuum. In the plane the GaN has r²SCAN's lattice constant (a = 3.184 Å). The film is one small network of about 3.0 g/cm³, which stands in for the glass. 10% of its atoms are H, which its band edges and permittivity leave out. Interface 1 has 13 Ga–N bonds to the film. Interface 2 has seven N–Si bonds to the film, with three threefold N atoms left unbonded to it. Both faces' bonding was chosen by counting electrons, to fill every bond and to offset the crystal's polarisation. In r²SCAN the highest filled level, which lies mostly on N in the film, is 0.4 eV over the channel's valence edge. The cell has one twofold N atom, five fourfold N atoms and one fivefold Si atom. The cell is one of 48 networks that were annealed by switching bonds under a model of springs, with 21 H atoms on chosen sorts of site. The learned potential PET-MAD relaxed the lowest, and r²SCAN chose among eight for a low energy, a clean gap, a small field in the channel and a usual density. The cell was aged until 47 anneals and pushes with PET-MAD proposed nothing that r²SCAN put 0.01 eV lower. r²SCAN then relaxed its atoms and its period. A real interface has many local structures, and this is only one.", "method": "Plane-wave PAW DFT in our DFT code, with waves that fade out about a cutoff of 510 eV and end at 561, the one k-point (¼, ¼, ¼) and 0.01 eV of Gaussian smearing. The meta-GGA r²SCAN and the screened hybrid HSE06 each relaxed all the atoms, at a fixed lattice. The learned potential PET-MAD, which knows no charge, relaxed 74 starts near this site and proposed 32 forms. Rough neutral single points, and then the relaxed states' orbitals, suggested which charges could be stable with the Fermi level between about 0.0 and 3.5 eV on HSE06's scale below. No charge past ±4 was tried, nor past ±2 in a cell that differs from the clean one only by an O atom or an added H. r²SCAN relaxed the likeliest forms, and some that were built by rule, with the charge +1, 0 or −1. In each charge that it held, it also relaxed any new form among the lowest two that another learned potential found from those forms and 32 or more distortions. That search had two rounds, whose starts and forms are counted together, repeats included. The second had more and other distortions, and handed up to twice as many forms to r²SCAN. HSE06 relaxed the lowest of them and further starts, with the charge +1, 0 or −1. Each charge's lowest state was then solved again, in every functional, with a free spin and a search for lower electronic states. A charge counts only if it stays at the defect. Its periodic images are removed by this study's own solution of Komsa and Pasquarello's model, with a Gaussian charge and a fitted dipole between layers of calculated permittivity, lined up at the far atoms. As a check, HSE06 relaxed each state again in a cell of twice the area, without that search. A layer's band edges are calculated apart, in the same functional on a k-mesh, and lined up by the potential at its inner atoms. They are the bulk material's, and lack a thin layer's confinement, though a monolayer's are those of the lone sheet. A crystal's have r²SCAN's shift from spin–orbit coupling, which nothing else has, and a glass's lie in the tails of its bands. No energy has vibrations or temperature.", "known_errors": "Against 10 measured levels of dangling bonds at Si and SiC under SiO₂, HSE06 was 0.58 eV off on average (28% of the gap). That failed our check, as it did no better between like cases than predicting no change. On Si its +1/0 levels were on average 0.31 eV too low (28%), and its 0/−1 levels 0.13 eV too high (12%). On SiC those of a C adatom over a second-layer C, which may not be the measured centre, were 2.01 eV too high (62%). On the hollow site, which was tried afterwards, its +1/0 level was 0.43 eV too low (13%), and its 0/−1 level 0.92 eV too high (28%). Against 46 measured levels of main-group defects in bulk crystals, placed in the middle of such stacks' channels, HSE06 gave a value for 43, and was 0.13 eV off on average (7% of the gap). That missed our marks, but beat predicting no change between like cases. Against 24 measured levels of transition metals placed likewise, HSE06 was 0.18 eV off on average (13% of the gap). That passed our check. Against 9 measured levels in insulators, which are less surely assigned, HSE06 gave a value for 7, and was 0.54 eV off on average (8% of the insulator's calculated gap), mostly too low. That missed our marks, but beat predicting no change between like cases. Against 36 measured valence offsets at insulators, HSE06 was 0.73 eV off on average (36% of their size), mostly too low. That missed our marks, but beat predicting no change between like cases. HSE06's isotropic hyperfine couplings were a median of 22% from 9 measured ones. That missed our marks, but beat predicting no change between like cases. This stack's HSE06 barrier for holes from amorphous Si₃N₄ into GaN, at its (0001) face, is 0.10 eV (23%) over the median of 4 laboratories' measurements, which span 1.6 eV. This stack's HSE06 barrier for holes from GaN into amorphous Si₃N₄, at its (000-1) face, is 0.51 eV (11% of the latter layer's calculated gap) under the median of 2 laboratories' measurements. At the nitride's K centre (a dangling bond on Si with three N behind it), HSE06 had the neutral's spin on that Si, as measured, at 6 of 6 sites, and the measured negative U at 2 of 6 sites (with no value at 1). The mean of its two levels was 1.22 eV too low (27% of the gap). This is no independent check. A 4×4 k-mesh moved r²SCAN's formation energies of seven defects by up to 0.03 eV (about 1%) in a stack on Si that is 12 Å wide, and a Si vacancy's by 0.18 eV (about 5%) in one of 11 Å. The search for forms had one round unless the method says two, and it can miss a lower one, above all in a glass. After one round, a harder search put some charge over 0.1 eV lower in r²SCAN in 18 of 70 random defects, by 0.55 eV on average (19% of those formation energies) and up to 1.3. After two, a third round did so in 8 of 50 others, by 0.47 eV on average (23% of those formation energies) and up to 1.0. A state with fewer than two unpaired electrons had our DFT code's light search for lower electronic states, and its standard one lowered none of 180 such states. In 139 defects, VASP's r²SCAN levels on the same structures differed by 0.02 eV on average (0.8% of the first layer's HSE06 gap).", "notes": ["In HSE06's charge 0 the H is no atom or hydride, but still a proton on an anion, and each electron beyond charge +1 lies on the stack's own atoms beside it.", "In charge −1 it lies 2.5 Å into the GaN from interface 1, the Ga face, (0001), of GaN under Si₃N₄.", "In HSE06 the valence band of amorphous Si₃N₄ reaches into the gap of GaN, to 0.55 eV, so a level or a Fermi level under that lies in that band.", "At a level outside the gap of GaN, one of the two charges would in time give its carrier to those bands. It stays at the defect here, since this thin cell's gap is wider or its own atoms hold it."], "conventions": "Edges, levels and orbitals count from each functional's own valence edge of GaN, where that layer comes nearest to the defect. A formation energy has the Fermi level there, and exchanges atoms with H₂ molecules. Atoms keep their numbers in the clean stack. The near atoms' places count from the defect's centre, with z across the layers. Each is at its periodic image nearest that, so a bond may cross the cell's edge. An IAO charge is an atom's charge in our DFT code's intrinsic atomic orbitals. A distortion includes any shift of whole layers against each other, which so small a cell can exaggerate.", "band_edges_eV": {"HSE06": {"GaN": {"valence": 0.0, "conduction": 3.21}, "amorphous Si₃N₄": {"valence": 0.55, "conduction": 5.0}}, "HISS": {"GaN": {"valence": 0.0, "conduction": 4.06}, "amorphous Si₃N₄": {"valence": 0.45, "conduction": 5.73}}, "TASK": {"GaN": {"valence": 0.0, "conduction": 3.11}, "amorphous Si₃N₄": {"valence": 0.64, "conduction": 5.15}}, "r²SCAN": {"GaN": {"valence": 0.0, "conduction": 2.36}, "amorphous Si₃N₄": {"valence": 0.61, "conduction": 4.16}}, "G₀W₀ from HSE06, in the bulk crystal, on HSE06's scale, with no like correction to the defect's levels": {"known_error": "G₀W₀'s edges aren't shown to be better than the hybrids'. It has no vertex terms or vibrations, its gap of Si is 1.41 eV, or 26% over the 1.12 measured at room temperature, and a start from r²SCAN made seven crystals' gaps 6 to 15% narrower.", "GaN": {"valence": -0.8, "conduction": 3.11}}}, "lowest held charges as the Fermi level rises through the gap of GaN": {"HSE06": ["+1", "−1"], "HISS": ["+1", "−1"], "TASK": ["+1", "−1"], "r²SCAN": ["+1", "−1"]}, "charge_transition_levels": [{"charges": "+1/0", "eV": {"HSE06": 3.27, "HISS": 3.75, "TASK": 2.97, "r²SCAN": 2.61}, "against GaN": {"over the conduction edge": ["HSE06", "r²SCAN"], "in the gap": ["HISS", "TASK"]}, "in_HSE06": {"both_charges_can_be_the_lowest": false, "mass_weighted_distortion_angstrom_root_u": 2.6, "note": "The two charges differ in their bonds, so the distortion and any relaxation energy include that rebonding, which may have a barrier.", "from the edges of GaN, eV": {"over_valence": 3.27, "under_conduction": -0.06}, "from the edges of amorphous Si₃N₄, eV": {"over_valence": 2.71, "under_conduction": 1.73}, "at the fixed atoms of charge 0": {"vertical_level_eV": 2.27, "relaxation_energy_eV": 1.0}, "eV in a cell of twice the area": 3.24}}, {"charges": "+1/−1", "eV": {"HSE06": 2.83, "HISS": 3.31, "TASK": 2.39, "r²SCAN": 2.22}, "against GaN": {"in the gap": ["HSE06", "HISS", "TASK", "r²SCAN"]}, "in_HSE06": {"both_charges_can_be_the_lowest": true, "mass_weighted_distortion_angstrom_root_u": 7.0, "note": "The two charges differ in their bonds, so the distortion and any relaxation energy include that rebonding, which may have a barrier.", "from the edges of GaN, eV": {"over_valence": 2.83, "under_conduction": 0.38}, "from the edges of amorphous Si₃N₄, eV": {"over_valence": 2.28, "under_conduction": 2.17}, "eV in a cell of twice the area": 2.82}}, {"charges": "0/−1", "eV": {"HSE06": 2.39, "HISS": 2.87, "TASK": 1.82, "r²SCAN": 1.84}, "against GaN": {"in the gap": ["HSE06", "HISS", "TASK", "r²SCAN"]}, "in_HSE06": {"both_charges_can_be_the_lowest": false, "mass_weighted_distortion_angstrom_root_u": 6.0, "note": "The two charges differ in their bonds, so the distortion and any relaxation energy include that rebonding, which may have a barrier.", "from the edges of GaN, eV": {"over_valence": 2.39, "under_conduction": 0.82}, "from the edges of amorphous Si₃N₄, eV": {"over_valence": 1.84, "under_conduction": 2.61}, "at the fixed atoms of charge −1": {"vertical_level_eV": 1.07, "relaxation_energy_eV": 1.32}, "eV in a cell of twice the area": 2.41}}], "U = E(q+1) + E(q−1) − 2E(q), in eV, by q": {"0": {"HSE06": -0.88, "HISS": -0.88, "TASK": -1.15, "r²SCAN": -0.77}}, "charge_states": [{"charge": "+1", "formation_energy_eV": {"HSE06": -0.77, "HISS": -1.2, "r²SCAN": -0.19}, "in_HSE06": {"net_spin_moment_mu_B": 0, "atoms": [{"atom": "H293", "bonds_angstrom": {"N104": 1.009}, "iao_charge": 0.25}, {"atom": "N104", "bonds_angstrom": {"H293": 1.009, "Ga108": 1.947, "Ga118": 1.947, "Ga89": 1.961}, "bond_angles_degrees": [90.4, 110.8, 112.1, 113.0, 113.4, 114.8], "iao_charge": -0.8, "iao_charge_in_the_clean_stack": -0.85}, {"atom": "Ga120", "bonds_angstrom": {"N97": 1.887, "N135": 1.893, "N105": 1.897}, "bond_angles_degrees": [112.5, 123.0, 123.6], "iao_charge": 0.87, "iao_charge_in_the_clean_stack": 0.85}], "new_bonds_angstrom": {"N104–H293": 1.01}, "broken_bonds_angstrom": {"N104–Ga120": 2.86}, "largest_move_of_a_host_atom_angstrom": {"within 5 Å": 0.61, "beyond": 0.06}, "included_correction_for_periodic_images_eV": 0.1, "near_atoms_angstrom": {"H293": [0.06, 0.27, -0.28], "N104": [-0.17, -0.71, -0.34], "Ga120": [0.46, 1.8, 0.86], "Ga118": [-1.94, -1.06, 0.37], "Ga108": [1.24, -1.83, 0.39], "Ga89": [-0.14, -0.61, -2.3], "N105": [-0.98, 2.54, -0.13], "N97": [2.07, 1.78, -0.11], "Ga149": [-0.12, -0.47, 3.0], "N75": [0.3, 1.22, -2.79], "N135": [0.35, 1.43, 2.72], "N133": [-1.86, -0.98, 2.28], "N123": [1.2, -1.72, 2.3], "N102": [-3.22, 0.26, -0.22], "N96": [2.98, -1.28, -0.21], "Ga82": [2.05, 1.75, -2.12], "Ga90": [-0.99, 2.51, -2.12]}}, "change of HSE06's formation energy in a cell of twice the area, eV": 0.01, "higher_forms_without_the_electronic_search": {"r²SCAN": [{"eV_higher": 0.12, "net_spin_moment_mu_B": 0, "new_bonds_angstrom": {"Ga89–H293": 1.9, "N104–H293": 1.02}, "broken_bonds_angstrom": {"Ga89–N104": 2.68}}, {"eV_higher": 0.22, "net_spin_moment_mu_B": 0, "new_bonds_angstrom": {"N97–H293": 1.03}}, {"eV_higher": 0.3, "net_spin_moment_mu_B": 0, "new_bonds_angstrom": {"N96–H293": 1.03}}]}}, {"charge": "0", "formation_energy_eV": {"HSE06": 2.5, "HISS": 2.55, "r²SCAN": 2.42}, "in_HSE06": {"net_spin_moment_mu_B": 1, "atoms": [{"atom": "H293", "bonds_angstrom": {"N104": 1.036, "Ga120": 1.839}, "bond_angles_degrees": [177.2], "iao_charge": 0.21}, {"atom": "Ga120", "bonds_angstrom": {"H293": 1.839, "N97": 1.955, "N105": 1.965, "N135": 1.99}, "bond_angles_degrees": [93.5, 94.4, 108.9, 113.8, 120.0, 120.1], "iao_charge": 0.6, "iao_charge_in_the_clean_stack": 0.85}, {"atom": "N104", "bonds_angstrom": {"H293": 1.036, "Ga89": 1.902, "Ga108": 1.92, "Ga118": 1.922}, "bond_angles_degrees": [96.3, 96.6, 103.9, 117.3, 117.8, 117.8], "iao_charge": -0.82, "iao_charge_in_the_clean_stack": -0.85}], "new_bonds_angstrom": {"N104–H293": 1.04, "Ga120–H293": 1.84}, "broken_bonds_angstrom": {"N104–Ga120": 2.87}, "largest_move_of_a_host_atom_angstrom": {"within 5 Å": 0.51, "beyond": 0.08}, "hirshfeld_spins": {"Ga120": 0.3, "N104": 0.13, "N135": 0.09, "H293": 0.07}, "hyperfine_couplings_MHz": [{"atom": "Ga120", "isotope": "Ga-69", "isotropic": 2033.9, "principal_values": [1939.9, 1940.5, 2221.4]}, {"atom": "H293", "isotope": "H-1", "isotropic": -46.3, "principal_values": [-81.5, -80.0, 22.6]}, {"atom": "N135", "isotope": "N-14", "isotropic": 64.5, "principal_values": [60.6, 61.1, 71.9]}, {"atom": "N104", "isotope": "N-14", "isotropic": 52.4, "principal_values": [44.8, 44.9, 67.4]}], "localised_orbitals": [{"eV": 2.56, "spin": "up", "filling": 1.0, "share_on_the_near_atoms": 0.81, "largest_shares": {"Ga120": 0.21, "H293": 0.19, "N104": 0.1, "N135": 0.1}}], "included_correction_for_periodic_images_eV": 0.0, "near_atoms_angstrom": {"H293": [0.0, 0.0, 0.0], "N104": [-0.22, -0.92, -0.42], "Ga120": [0.41, 1.59, 0.82], "Ga118": [-1.96, -1.1, 0.37], "Ga108": [1.23, -1.88, 0.39], "Ga89": [-0.14, -0.6, -2.29], "N105": [-0.99, 2.58, -0.14], "N97": [2.11, 1.82, -0.12], "Ga149": [-0.11, -0.41, 2.96], "N75": [0.3, 1.22, -2.79], "N133": [-1.86, -0.98, 2.28], "N123": [1.2, -1.72, 2.3], "N135": [0.37, 1.5, 2.81], "N102": [-3.21, 0.25, -0.22], "N96": [2.97, -1.29, -0.21], "Ga82": [2.05, 1.76, -2.09], "Ga90": [-0.99, 2.51, -2.1]}}, "change of HSE06's formation energy in a cell of twice the area, eV": -0.02, "higher_forms_without_the_electronic_search": {"r²SCAN": [{"eV_higher": 0.19, "net_spin_moment_mu_B": 1, "new_bonds_angstrom": {"Ga82–H293": 1.81, "N97–H293": 1.06}, "broken_bonds_angstrom": {"Ga82–N97": 2.87}}, {"eV_higher": 0.44, "net_spin_moment_mu_B": 1, "new_bonds_angstrom": {"Ga120–H293": 1.92}}, {"eV_higher": 0.51, "net_spin_moment_mu_B": 1}]}}, {"charge": "−1", "formation_energy_eV": {"HSE06": 4.89, "HISS": 5.43, "r²SCAN": 4.26}, "in_HSE06": {"net_spin_moment_mu_B": 0, "atoms": [{"atom": "H293", "bonds_angstrom": {"Ga120": 1.704, "Ga111": 1.883}, "bond_angles_degrees": [109.1], "iao_charge": -0.23}], "new_bonds_angstrom": {"Ga111–H293": 1.88, "Ga120–H293": 1.7}, "largest_move_of_a_host_atom_angstrom": {"within 5 Å": 0.16, "beyond": 0.06}, "localised_orbitals": [{"eV": 1.37, "spin": "both", "filling": 1.0, "share_on_the_near_atoms": 0.81, "largest_shares": {"H293": 0.34, "N97": 0.1, "N104": 0.08, "N135": 0.07}}], "included_correction_for_periodic_images_eV": 0.11, "near_atoms_angstrom": {"N104": [-0.18, -0.52, -0.27], "Ga120": [0.45, 1.2, 0.56], "H293": [1.58, 0.11, 1.22], "Ga108": [1.21, -1.7, 0.43], "Ga118": [-1.9, -1.03, 0.37], "Ga89": [-0.13, -0.51, -2.17], "N105": [-0.96, 2.49, -0.15], "N97": [2.12, 1.88, -0.25], "Ga149": [-0.1, -0.47, 3.0], "N135": [0.31, 1.41, 2.69], "N133": [-1.85, -1.0, 2.29], "N75": [0.31, 1.27, -2.83], "N123": [1.19, -1.8, 2.36], "N102": [-3.24, 0.25, -0.22], "N96": [3.0, -1.31, -0.24], "Ga111": [3.28, 0.48, 0.51], "Ga90": [-0.98, 2.52, -2.1], "Ga82": [2.08, 1.8, -2.16]}}, "change of HSE06's formation energy in a cell of twice the area, eV": -0.01, "higher_forms_without_the_electronic_search": {"r²SCAN": [{"eV_higher": 0.06, "net_spin_moment_mu_B": 0, "new_bonds_angstrom": {"Ga86–H293": 1.88, "Ga88–H293": 1.82, "Ga89–H293": 1.84}}, {"eV_higher": 0.11, "net_spin_moment_mu_B": 0, "new_bonds_angstrom": {"Ga81–H293": 1.88, "Ga82–H293": 1.77, "Ga89–H293": 1.81}}, {"eV_higher": 0.15, "net_spin_moment_mu_B": 0, "new_bonds_angstrom": {"Ga78–H293": 1.81, "Ga81–H293": 1.83, "Ga88–H293": 1.82}}, {"eV_higher": 1.16, "net_spin_moment_mu_B": 0, "new_bonds_angstrom": {"N104–H293": 1.06, "Ga120–H293": 1.8}, "broken_bonds_angstrom": {"N104–Ga120": 2.85}}, {"eV_higher": 1.27, "net_spin_moment_mu_B": 0, "new_bonds_angstrom": {"N104–H293": 1.03}, "broken_bonds_angstrom": {"N104–Ga120": 2.77}}]}}], "agreement_of_the_functionals": {"formation_energies_of_one_sign": "3 of 3"}, "run_times": ["r²SCAN relaxation in our DFT code, 16 runs (292 to 293 atoms): 60 to 1,087 s each on 16 vCPUs (AMD EPYC, Intel Xeon).", "search of the defect's forms with the learned potential PET-MAD, 2 runs (293 atoms): 471 to 603 s each on 16 vCPUs (Intel Xeon).", "r²SCAN single point with a search for lower states in our DFT code, 2 runs (292 to 293 atoms): 124 to 510 s each on 16 vCPUs (AMD EPYC, Intel Xeon).", "r²SCAN rough single points on the proposed forms in our DFT code, 7 runs (293 atoms): 104 to 319 s each on 16 vCPUs (AMD EPYC, AMD EPYC 9755, Intel Xeon).", "relaxations with a learned potential, and not DFT, 6 runs (293 atoms): 8 to 18 s each on one shared H100.", "r²SCAN relaxation in our DFT code, 8 runs (293 atoms): 11 to 23 s each on one H100.", "r²SCAN single point with a search for lower states in our DFT code, 2 runs (293 atoms): 15 to 20 s each on one H100.", "HSE06 relaxation in our DFT code, 4 runs (292 to 293 atoms): 487 to 728 s each on 16 vCPUs (AMD EPYC, AMD EPYC 9755, Intel Xeon 6975P-C).", "HSE06 single point with a search for lower states in our DFT code, 4 runs (292 to 293 atoms): 599 to 2,136 s each on 32 vCPUs (AMD EPYC, AMD EPYC 9755, Intel Xeon).", "HSE06 relaxation in our DFT code (293 atoms): 647 s on 32 vCPUs (AMD EPYC).", "HISS single point with a search for lower states in our DFT code, 3 runs (293 atoms): 54 to 88 s each on one H100.", "HISS single point with a search for lower states in our DFT code (292 atoms): 620 s on 32 vCPUs (AMD EPYC).", "TASK single point with a search for lower states in our DFT code, 3 runs (293 atoms): 13 to 22 s each on one H100.", "TASK single point with a search for lower states in our DFT code (292 atoms): 135 s on 16 vCPUs (AMD EPYC).", "HSE06 single point with a search for lower states in our DFT code, 2 runs (293 atoms): 38 s each on one H100.", "HSE06 relaxation in our DFT code, 4 runs (584 to 585 atoms): 43 to 86 s each on one H100."]}